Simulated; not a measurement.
{"molecule": "Mg(SiMe3)Cl", "what": "The cross section and rate for the ionisation of chloro(trimethylsilyl)magnesium by electrons, with its polarisability, in the gas", "formula": "C3H9ClMgSi", "ligands": {"SiMe3": "trimethylsilyl"}, "about": "Each species is calculated as one molecule in vacuum, in its lowest form found. Molecules are chosen to fill series, and some have never been made.", "series": ["The ions of M(SiMe3)Cl, in the gas", "The ions of MgClX, in the gas", "The ions of Mg(SiMe3)X, in the gas", "The ions of Mg(SiMe3)₂₋ₙClₙ, in the gas"], "method": {"structure": "The lowest form found of the neutral, a singlet, from starts that the learned potential OrbMol-v2 proposed. It was relaxed in ωB97X-D3(BJ), in PySCF.", "cross_section": "The binary-encounter-Bethe (BEB) model of Kim and Rudd (Phys. Rev. A 50, 3954), a formula with no fitted constant, on the binding and kinetic energies of Hartree–Fock orbitals from PySCF 2.15.1. Those are in def2-TZVP. The level with the largest share (96%) of the orbital that ωB97X-D3(BJ)'s ion lacks is moved to ωB97M-V's vertical ionisation energy, as is any that lies above that, and the others keep Hartree–Fock's energies, which are often too deep. The rates depend strongly on those levels, so they're rougher than the peak. It's the total over all the ions that a collision gives, but leaves out excitation followed by autoionisation. Orbitals of like energies are listed together. Atoms beyond Ne have that basis uncontracted, and SBKJC core potentials, after Huo and Kim (Chem. Phys. Lett. 319, 576). Ionisation from those cores is left out.", "on_G₀W₀'s_levels": "The same sum, on ωB97X-D3(BJ)'s orbitals in that basis, with their binding energies from PySCF's G₀W₀ (density-fitted, by analytic continuation), and with no level moved. Each estimates a band of the photoelectron spectrum, without spin–orbit coupling, though beyond about 20 eV a real band often breaks up into satellites. Levels that DFT puts deeper than 40 eV only keep DFT's energies, and are marked so. A level's make-up is Löwdin's, in the free atoms' orbitals.", "dipole_and_polarisability": "ωB97M-V without its VV10 term, in PySCF, with all electrons in x2c-TZVPPall and diffuse functions. The polarisability is the electronic part alone, from the dipole in small static fields."}, "checks_against_measurements": ["On 13 measured peak cross sections of main-group molecules (etchants, CO2 and halides of Si, Ga, Ge and Sn), BEB on Hartree–Fock's levels is off by a mean of 1.54 Å² (20.6%), and it misses the limits that were set beforehand (20% in values, 50% in their differences, and 85% of those with the right sign). Its mean signed error is -9.8%, and its largest is 3.71 Å². Its differences between related molecules are 38% off, and 10 of the 11 that are clearly not zero have the right sign. On those 13, BEB on G₀W₀'s levels is off by 22.7%, and misses the limits too. On 7 more (alcohols, oxides of nitrogen and C2H2), which are too few to judge, the two are off by 12.5% and 20.6%, or 16.1% and 19.5% with a rough value for SiMe4.", "The rates, and the cross sections away from the peak, aren't checked.", "On 240 measured photoelectron bands up to 20 eV, of 50 small closed-shell molecules with no metal (matched in order), G₀W₀ is off by a mean of 0.24 eV (1.6%) and at most 1.0 eV, which passes the limit of 3% that was set beforehand. On 58 measured first bands of closed shells, many with heavy atoms, G₀W₀ is off by a mean of 0.15 eV (1.3%) and at most 0.5 eV, which passes the limit of 3% that was set beforehand. Radicals' aren't checked.", "On 16 measured polarisabilities (of hydrides, halides, three metallocenes and OsO4), ωB97M-V is off by a mean of 0.31 Å³ (3.6%), which passes the limit of 6% that was set beforehand, as do its trends. It had no case like this one, so this counts as unchecked."], "vertical_ionisation_energy_eV": {"ωB97M-V": 8.65, "PBE0-D3(BJ)": 8.41, "r²SCAN-D4": 8.27, "B2GP-PLYP-D3(BJ)": 8.51, "CCSD(T)": 8.62}, "Hartree–Fock_orbitals_[binding_eV,kinetic_eV,electrons]": [[8.9, 14.9, 2, "moved to the ionisation energy"], [11.6, 21.8, 4], [11.7, 27.9, 4], [12.9, 20.7, 2], [14.6, 26.0, 6], [15.4, 23.4, 6], [17.0, 18.4, 2], [25.1, 33.0, 4], [26.3, 28.3, 2], [27.9, 14.3, 2], [304.9, 435.9, 6]], "BEB_cross_section_Å²": {"10 eV": 0.385, "12 eV": 1.06, "15 eV": 3.25, "20 eV": 7.8, "30 eV": 13.6, "50 eV": 17.7, "70 eV": 18.2, "100 eV": 17.2, "200 eV": 13.1, "500 eV": 7.39, "1000 eV": 4.41}, "its_peak": {"eV": 65, "Å²": 18.2}, "BEB_rate_coefficient_for_Maxwellian_electrons_m³_per_s": {"kT = 2 eV": {"value": 6.5e-16, "with_the_methods'_highest_and_lowest_ionisation_energies": [6.5e-16, 7.8e-16]}, "kT = 3 eV": {"value": 4.7e-15, "with_the_methods'_highest_and_lowest_ionisation_energies": [4.7e-15, 5.2e-15]}, "kT = 5 eV": {"value": 2.8e-14, "with_the_methods'_highest_and_lowest_ionisation_energies": [2.8e-14, 3e-14]}, "kT = 10 eV": {"value": 1.4e-13, "with_the_methods'_highest_and_lowest_ionisation_energies": [1.4e-13, 1.4e-13]}}, "on_G₀W₀'s_levels": {"G₀W₀_levels_[binding_eV,kinetic_eV,electrons,make-up]": [[8.7, 16.0, 2, "48% Si 3p"], [10.9, 28.5, 4, "67% C 2p"], [11.1, 21.8, 4, "97% Cl 3p"], [12.3, 20.5, 2, "87% Cl 3p"], [13.8, 26.5, 6, "59% C 2p, 39% H 1s"], [14.5, 23.6, 6, "58% C 2p, 33% H 1s"], [15.5, 18.5, 2, "53% C 2p, 30% Si 3s"], [22.0, 33.9, 4, "52% C 2s, 38% H 1s"], [22.9, 28.4, 2, "49% C 2s, 33% H 1s"], [23.6, 14.4, 2, "95% Cl 3s"], [279.0, 435.5, 6, "99% C 1s", "DFT's"]], "BEB_cross_section_Å²": {"10 eV": 0.339, "12 eV": 1.32, "15 eV": 4.0, "20 eV": 9.07, "30 eV": 15.4, "50 eV": 19.7, "70 eV": 20.0, "100 eV": 18.8, "200 eV": 14.2, "500 eV": 7.98, "1000 eV": 4.75}, "its_peak": {"eV": 63, "Å²": 20.1}, "BEB_rate_coefficient_for_Maxwellian_electrons_m³_per_s": {"kT = 2 eV": 7.4e-16, "kT = 3 eV": 5.5e-15, "kT = 5 eV": 3.3e-14, "kT = 10 eV": 1.6e-13}, "agreement": "Its first level, at 8.74 eV, is 1% above ωB97M-V's vertical ionisation energy. Its peak is 10% above that on Hartree–Fock's levels, and its rate at kT = 3 eV is 16% above theirs."}, "in_ωB97M-V": {"dipole_moment_D": 2.99, "mean_polarisability_Å³": 17.2}, "atoms_in_ωB97X-D3(BJ)_Å": "Mg 0.000 0.000 0.000; C 3.005 1.365 1.656; Si 1.941 -0.194 1.655; C 3.070 -1.647 1.237; C 1.316 -0.453 3.416; H 2.422 2.255 1.941; H 3.449 1.556 0.667; H 3.831 1.259 2.380; H 3.517 -1.542 0.235; H 2.528 -2.606 1.264; H 3.896 -1.708 1.967; H 2.168 -0.531 4.114; H 0.684 0.384 3.752; H 0.724 -1.378 3.506; Cl -1.681 0.171 -1.407", "run_times": ["ωB97X-D3(BJ) relaxations of a neutral species, with its vibrations, and its single points in four functionals and with spin–orbit coupling, and its ions at that structure, its Hartree–Fock orbitals and its dipole in small fields, in PySCF (15 atoms): 492 s on 8 vCPUs (AMD EPYC).", "ωB97X-D3(BJ) single points of a neutral and its cation, with the neutral's Hartree–Fock orbitals and G0W0 levels, in PySCF (15 atoms): 104 s on 4 vCPUs (Intel Xeon)."]}